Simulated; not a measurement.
{"formula": "LiSbTe3O12", "space_group": "P2", "property": "effective masses", "method": {"name": "r²SCAN without spin–orbit coupling or phonons, as the bare bands' conductivity masses, averaged over each edge's carriers at 300 K", "program": "The DFT code and BoltzTraP2 26.3.1", "known_error": "We have no test on bands as narrow as its holes', whose masses depend strongly on the functional, and whose real carriers often hop as small polarons, while in our tests the electrons' masses of 12 semiconductors were 8% off HSE06's."}, "notes": ["A carrier's mass is the harmonic mean over directions.", "The distance to the next band is the least at one k-point, among the states within 0.1 eV of the edge.", "The remaining notes are on the crystal's structure and ground state.", "The gap in r²SCAN is typically 20 to 30% too narrow, by our tests."], "structure": {"cell": {"a": 4.819, "b": 8.416, "c": 5.175, "beta": 90.2}, "sites": [["Li", "1a", 0, -0.0061, 0], ["Sb", "1d", 0.5, 0.1011, 0.5], ["Te", "1a", 0, 0.5968, 0], ["Te", "1b", 0, 0.7824, 0.5], ["Te", "1c", 0.5, 0.2858, 0], ["O", "2e", 0.2068, 0.771, 0.8216], ["O", "2e", 0.2104, 0.6176, 0.3164], ["O", "2e", 0.239, 0.9404, 0.3571], ["O", "2e", 0.2535, 0.4471, 0.8611], ["O", "2e", 0.2815, 0.1213, 0.8232], ["O", "2e", 0.2879, 0.2686, 0.3062]], "relaxed_in": "r²SCAN", "starting_structure": "a calculated one from the Materials Project"}, "values": {"electron_mass_mₑ": 0.46, "electron_masses_by_direction_mₑ": {"along b": 0.41, "at 3° from c": 0.45, "at 3° from the normal to the bc plane": 0.56}, "electron_density_of_states_mass_mₑ": 0.46, "effective_density_of_conduction_states_at_300_K_per_cm3": 7.7e+18, "conduction_bottom_at": "Γ", "distance_to_the_next_conduction_band_eV": 1.75, "hole_mass_mₑ": 3.3, "hole_masses_by_direction_mₑ": {"along b": 1.6, "at 10° from [10−1]": 4.5, "at 6° from [101]": 15}, "hole_density_of_states_mass_mₑ": 4.6, "effective_density_of_valence_states_at_300_K_per_cm3": 2.5e+20, "valence_top_at": "Γ", "distance_to_the_next_valence_band_eV": 0.13}, "ground_state": {"method": "r²SCAN", "program": "dft", "energy_above_hull_meV_per_atom": 17, "magnetic_order": "none"}, "run_times": {"this_property": ["r²SCAN single point with band energies, 5 runs (17 atoms, 48 k-points): from 20 s (bands at 84 k-points) to 74 s (bands at 320 k-points) on 16 vCPUs (Intel Xeon), summing to 3.5 min.", "BoltzTraP2, band interpolation and Boltzmann transport (17 atoms, 5 bands, 593 irreducible k-points): 7 s on 4 vCPUs (AMD EPYC).", "Together these used 56 vCPU-minutes."]}}